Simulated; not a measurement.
{"formula": "SrCaAgAu", "space_group": "F-43m", "property": "plasma frequency and Fermi velocity", "method": {"name": "r²SCAN", "program": "The DFT code and BoltzTraP2 26.3.1", "known_error": "In our tests on 28 metals, its plasma frequencies missed the measured ones by 13% in the median and were mostly too high, most of all in the magnets Fe and FeSn, at 1.7 and 2.6 times the measured."}, "notes": ["BoltzTraP2 interpolated the bands from 73 irreducible k-points. The sums over the Fermi surface are at 300 K, without spin–orbit coupling. The plasma frequency is Drude's, unscreened. All electrons are taken to have one mean free path λ, which isn't calculated. Correlations that make electrons heavier are left out."], "values": {"plasma_frequency_eV": 5.72, "rms_fermi_velocity_1e5_m_per_s": 7.0, "resistivity_times_mean_free_path_1e-16_ohm_m2": 11.2}, "structure": {"cell": {"a": 7.494}, "sites": [["Sr", "4a", 0, 0, 0], ["Ca", "4b", 0.5, 0.5, 0.5], ["Ag", "4c", 0.25, 0.25, 0.25], ["Au", "4d", 0.75, 0.75, 0.75]], "relaxed_in": "r²SCAN", "starting_structure": "a calculated one from the Alexandria database"}, "ground_state": {"method": "r²SCAN", "program": "dft", "energy_above_hull_meV_per_atom": 74, "magnetic_order": "none"}, "notes_on_the_results": {"notes": ["On their own k-mesh, these sums have 0.67 states per eV and atom at the Fermi level."]}, "run_times": {"this_property": ["r²SCAN single point with band energies, 3 runs (4 atoms, 432 k-points): from 8 s (bands at 73 k-points) to 29 s (bands at 320 k-points) on 4 vCPUs, summing to 46 s.", "BoltzTraP2, band interpolation and Boltzmann transport, 2 runs (4 atoms, 4 bands): 8 s (35 irreducible k-points) and 8 s (73 irreducible k-points) on 4 vCPUs (AMD EPYC).", "Together these used 4.1 vCPU-minutes."]}}